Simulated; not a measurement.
{"formula": "Na3V(SO4)3", "space_group": "P-1", "property": "magnetic ordering temperature, exchange couplings and magnons", "method": {"name": "r²SCAN+U (U = 1 eV on V) fit to collinear orders' energies, with a classical Monte Carlo", "program": "The DFT code and UppASD 6.0.2", "known_error": "On oxides and fluorides with a U it was mostly too low, and came within a quarter of the measured ordering temperature for 7 of 9 in our first test but only 1 of 11 in a second, where it gave 0.1 to 2 times the measured one, and it was far too high for a ferromagnetic iodide."}, "notes": ["These values belong to the calculated collinear order, which may well not be the real one, and another order would have others.", "The couplings are from the energies of collinear orders, with the relaxed crystal held. 14 runs were made, in cells of up to 76 atoms. The k-meshes have 12 to 27 points.", "An element's sites are numbered as they come in the structure.", "The remaining notes are on the crystal's structure and ground state.", "In our tests on oxides, the gap in r²SCAN with a U missed measured ones by 0.5 eV on average, and was about as often too wide as too narrow.", "r²SCAN+U can choose the wrong magnetic order, or give one to a crystal that really has none.", "With a U, an order of the d orbitals can distort a crystal far more than it really does."], "caution": "The crystal's structure or ground state is in some doubt; see the notes after the results.", "values": {"curie_temperature_K": null}, "structure": {"cell": {"a": 8.141, "b": 8.339, "c": 8.416, "alpha": 106.9, "beta": 107.84, "gamma": 107.6}, "sites": [["Na", "2i", 0.1288, 0.2676, 0.6489], ["Na", "2i", 0.2565, 0.6437, 0.113], ["Na", "2i", 0.3691, 0.8983, 0.7402], ["V", "1a", 0, 0, 0], ["V", "1h", 0.5, 0.5, 0.5], ["S", "2i", 0.0431, 0.396, 0.2584], ["S", "2i", 0.2525, 0.0406, 0.3955], ["S", "2i", 0.4172, 0.2836, 0.0724], ["O", "2i", 0.0165, 0.758, 0.9235], ["O", "2i", 0.0255, 0.6766, 0.6258], ["O", "2i", 0.0264, 0.4731, 0.7873], ["O", "2i", 0.0631, 0.9947, 0.2495], ["O", "2i", 0.2087, 0.9849, 0.5332], ["O", "2i", 0.2585, 0.4962, 0.3442], ["O", "2i", 0.2756, 0.1185, 0.071], ["O", "2i", 0.3235, 0.3771, 0.9835], ["O", "2i", 0.3566, 0.952, 0.3193], ["O", "2i", 0.3661, 0.2479, 0.4885], ["O", "2i", 0.45, 0.5924, 0.7266], ["O", "2i", 0.471, 0.7861, 0.0123]], "relaxed_in": "r²SCAN+U (U = 1 eV on V)", "starting_structure": "a measured one from the Crystallography Open Database"}, "ground_state": {"method": "r²SCAN+U", "program": "dft", "energy_above_hull_meV_per_atom": 0, "magnetic_order": "ferromagnetic", "kind_of_order_is_decided_in_this_method": false}, "notes_on_the_results": {"notes": ["They are fitted to E = −Σ J e·e over pairs of unit vectors, so a positive J favours parallel spins. There are 7 couplings, out to 8.3 Å, which take in those of longer bonds. The fit has no separate term for one bond within that reach, at 8.34 Å, so its coupling is either missing or taken in by others. The fit misses the energies by 0.00 meV per spin, where those energies span 0.02 meV per spin. The spins are V1 2.0 and V2 2.0 μB, by the orders' net moments.", "No coupling reaches 0.01 meV, so its spins are as good as free, and there are no values.", "The remaining notes are on the crystal's structure and ground state.", "The crystal's relaxation began in space group R-3 with 38 atoms in the primitive cell, and didn't keep that symmetry.", "The magnetic order is undecided, since the lowest states are too close to rank with confidence.", "The gap depends on the order: in r²SCAN+U and on the same k-points, another state, with opposed spins and no net moment, has a gap that is 0.07 eV wider."]}, "run_times": {"this_property": ["r²SCAN+U single point, 14 runs (spin-polarised): from 15 s (38 atoms, 3×3×3 k-mesh) to 37 s (76 atoms, 12 k-points) on 16 vCPUs (AMD EPYC), summing to 6.2 min."]}}